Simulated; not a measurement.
{"material": "ZrAl", "space_group": "Cmcm (63)", "method": "Plane-wave PAW DFT in our DFT code, on a perfect, fully ordered crystal, which may really be disordered, or stable only at another pressure or temperature. The main method, r²SCAN, relaxed it at 0 K within its space group, and searched its primitive cell for a lower electronic or magnetic state. Its Fermi surface is in r²SCAN, PBEsol, LAK (the meta-GGA of Lebeda, Aschebrock and Kümmel), HSE06 and r²SCAN with spin–orbit coupling, all from that structure and any moments, with no further search. Spin–orbit coupling is left out unless it's named. The interpolated bands were cut into sheets at a row of energies, for a thermal mean at 295 K, and Chambers's formula was summed over the electrons' semiclassical orbits on them, without magnetic breakdown. Except in any section on phonons, the scattering isn't calculated. Every state is assumed to have either the same mean free path λ or the same relaxation time, whose size then cancels from the weak-field Hall coefficient.", "definitions": "The Hall tensor R is that of E = (R B) × J, and is negative for electrons. Its mean is a third of its trace. The Hall density is 1/|eR|, from that mean, and counts the carriers only for a single round pocket. ρλ is the resistivity times an equal path, and its mean is that of the mean conductivity. The Hall mobility is the size of the mean R over the mean resistivity, so in an anisotropic metal it mixes directions. It's left out where the anisotropy is extreme, or puts it above the mobility for every choice of axes. The ballistic conductance is per area of the named plane. x lies along a, y in the plane of a and b, and z at right angles to both.", "tests": "Our tests, as shares of a Hall tensor's largest component (or of 0.5e-10 m³/C, if that is more), for assumed scattering: in the main method, finer meshes and sheets moved about 4,000 metals' tensors at 0 K by a median 0.3%, about one in 100 by over 10%, and the worst by 56%. Our own sum over the triangles stands in for the orbits where the usual sheets failed, where ρλ differs over tenfold between directions, or where the tensors at 0 and 295 K lie very far apart. In PBEsol, VASP with BoltzTraP2 repeated 131 cells of up to 8 atoms within a median 2.5% for equal paths and 5% for equal times, though a tenth were over about 20% off, and the worst 73%. The finer settings moved the mean transverse magnetoresistance at 100 T nm by a median 0.3% of itself and up to 20%, where it's over 0.001%. HSE06's k-mesh is twice as coarse as the others', and neither it nor the phonons' meshes were tested.", "lab_check": "Our Hall coefficients missed their lab check, which was fixed beforehand for equal paths. In 15 nonmagnetic compounds at room temperature, two of them silicides and none an aluminide, the main method's differed from the measured ones by a median 59%, with one sign wrong, and 5 of 14 elements' signs were wrong too. For equal times the compounds' differed by 57%, with no sign wrong. With the phonons' own scattering they differed by 39%, with no sign wrong, in the 14 that gave a value. Most of the measurements are of films or were read off figures, and three doubtful ones were left out. Other studies of three of our worst misses, which we looked for only afterwards, differ from those used by up to tenfold and lie nearer to ours, so these figures may overstate our errors up to twofold.", "series": ["The Al–Zr system: Hall coefficients", "Crystals in Cmcm with 2 Al and 2 X in the primitive cell: Hall coefficients", "Crystals in Cmcm with 2 Zr and 2 X in the primitive cell: Hall coefficients"], "doubts": ["Some of these results are doubtful; see the notes after them."], "with_the_phonons'_scattering": {"method": "The linearised Boltzmann equation was solved at 295 K, at each functional's own 0 K lattice and without spin–orbit coupling, with harmonic phonons and their couplings from density-functional perturbation theory. It leaves out thermal expansion, anharmonicity, defects and all other scattering. The mean free path is ρλ over the resistivity, averaged over three axes.", "by_method": {"r²SCAN": {"Hall_coefficient_1e-10_m3_C": {"field along a": 13.2, "field along b": 1.1, "field along c": 1.75, "mean": 5.33}, "resistivity_uohm_cm": {"along a": 18.1, "along b": 46.3, "along c": 39.7, "mean": 29.4}, "mean_free_path_nm": 4.7, "Hall_mobility_cm2_V_s": 18.0, "cell_lengths_A": [3.369, 10.904, 4.275]}, "PBEsol": {"Hall_coefficient_1e-10_m3_C": {"field along a": 13.0, "field along b": 1.37, "field along c": 1.3, "mean": 5.23}, "resistivity_uohm_cm": {"along a": 20.2, "along b": 56.5, "along c": 46.2, "mean": 33.8}, "mean_free_path_nm": 3.98, "Hall_mobility_cm2_V_s": 15.0, "cell_lengths_A": [3.322, 10.852, 4.261]}, "RPBE": {"Hall_coefficient_1e-10_m3_C": {"field along a": 13.1, "field along b": 1.2, "field along c": 1.77, "mean": 5.37}, "resistivity_uohm_cm": {"along a": 21.1, "along b": 55.6, "along c": 46.8, "mean": 34.6}, "mean_free_path_nm": 3.99, "Hall_mobility_cm2_V_s": 16.0, "cell_lengths_A": [3.388, 11.001, 4.319]}}, "the_resistivity's_lab_check": "This method missed its lab check. At room temperature the main method differed from the measured phonon-limited resistivities of 10 compounds by a factor of 1.6 on average (7 too low). Studies of one compound can differ by 70%. It differed from 16 less certain values, most of which include defects' resistance, by a factor of 1.9 on average (15 too low)."}, "Hall_coefficient_at_295_K_for_assumed_scattering_1e-10_m3_C": {"r²SCAN": {"equal_mean_free_paths": {"field along a": 12.2, "field along b": 1.28, "field along c": 1.34, "mean": 4.93}, "equal_relaxation_times": {"field along a": 11.7, "field along b": 0.53, "field along c": 0.742, "mean": 4.31}}, "PBEsol": {"equal_mean_free_paths": {"field along a": 12.1, "field along b": 1.38, "field along c": 1.37, "mean": 4.95}, "equal_relaxation_times": {"field along a": 11.9, "field along b": 0.603, "field along c": 0.839, "mean": 4.43}}, "LAK": {"equal_mean_free_paths": {"field along a": 12.0, "field along b": 1.25, "field along c": 1.32, "mean": 4.84}, "equal_relaxation_times": {"field along a": 11.5, "field along b": 0.519, "field along c": 0.674, "mean": 4.23}}, "HSE06": {"equal_mean_free_paths": {"field along a": 12.5, "field along b": 1.12, "field along c": 1.26, "mean": 4.96}, "equal_relaxation_times": {"field along a": 11.9, "field along b": 0.465, "field along c": 0.765, "mean": 4.38}}, "r²SCAN with spin–orbit coupling": {"equal_mean_free_paths": {"field along a": 12.2, "field along b": 1.28, "field along c": 1.34, "mean": 4.94}, "equal_relaxation_times": {"field along a": 11.6, "field along b": 0.543, "field along c": 0.736, "mean": 4.29}}}, "its_mean_for_equal_paths": {"sign": "All 5 methods with a value have it positive, though they share that assumption.", "range_across_methods_1e-10_m3_C": 0.12, "as_percent_of_their_mean_size": 2.4}, "from_that_mean": {"r²SCAN": {"sign": "as of holes", "Hall_density_1e22_per_cm3": 1.27, "Hall_density_per_atom": 0.249, "Hall_mobility_for_each_nm_of_path_cm2_V_s": 3.77}, "PBEsol": {"sign": "as of holes", "Hall_density_1e22_per_cm3": 1.26, "Hall_density_per_atom": 0.248, "Hall_mobility_for_each_nm_of_path_cm2_V_s": 3.79}, "LAK": {"sign": "as of holes", "Hall_density_1e22_per_cm3": 1.29, "Hall_density_per_atom": 0.253, "Hall_mobility_for_each_nm_of_path_cm2_V_s": 3.71}, "HSE06": {"sign": "as of holes", "Hall_density_1e22_per_cm3": 1.26, "Hall_density_per_atom": 0.247, "Hall_mobility_for_each_nm_of_path_cm2_V_s": 3.74}, "r²SCAN with spin–orbit coupling": {"sign": "as of holes", "Hall_density_1e22_per_cm3": 1.26, "Hall_density_per_atom": 0.248, "Hall_mobility_for_each_nm_of_path_cm2_V_s": 3.78}}, "by_band_in_r²SCAN_for_equal_paths": {"about": "The bands near the Fermi level, upwards in energy, but for those with next to no part. Two that a screw axis sticks together on a face of the zone count as one.", "bands": [{"percent_of_the_conductivity": 24.5, "part_of_the_mean_Hall_coefficient_1e-10_m3_C": 2.5}, {"percent_of_the_conductivity": 75.5, "part_of_the_mean_Hall_coefficient_1e-10_m3_C": 2.42}]}, "magnetoresistance": {"about": "The rise of the resistivity in a field, in % and to no finer than 0.001, for equal paths. It depends only on the field times the path. A mean is over fields and currents along x, y and z. These values have no lab check.", "transverse_mean": {"r²SCAN": {"100 T nm": 0.8, "1000 T nm": 27.0}, "PBEsol": {"100 T nm": 0.86, "1000 T nm": 27.0}, "LAK": {"100 T nm": 0.74, "1000 T nm": 26.0}, "HSE06": {"100 T nm": 0.67, "1000 T nm": 25.0}, "r²SCAN with spin–orbit coupling": {"100 T nm": 0.83, "1000 T nm": 27.0}}, "longitudinal_mean": {"r²SCAN": {"100 T nm": 0.45, "1000 T nm": 11.0}, "PBEsol": {"100 T nm": 0.47, "1000 T nm": 10.0}, "LAK": {"100 T nm": 0.42, "1000 T nm": 11.0}, "HSE06": {"100 T nm": 0.37, "1000 T nm": 11.0}, "r²SCAN with spin–orbit coupling": {"100 T nm": 0.43, "1000 T nm": 11.0}}, "in_r²SCAN_at_100_T_nm": {"field along x": {"current along x": 0.2, "current along y": 0.82, "current along z": 0.86}, "field along y": {"current along x": 0.16, "current along y": 0.45, "current along z": 1.1}, "field along z": {"current along x": 0.25, "current along y": 1.6, "current along z": 0.71}}}, "Fermi_surface": {"r²SCAN": {"rho_lambda_1e-16_ohm_m2": {"along a": 7.3, "along b": 22.2, "along c": 20.9, "mean": 13.1}, "mean_speed_1e5_m_s": 5.34, "ballistic_conductance_1e15_S_m2": {"(001)": 0.411, "(100)": 0.815, "(010)": 0.402, "(110)": 0.79, "(101)": 0.713, "(011)": 0.411, "(111)": 0.699}}, "PBEsol": {"rho_lambda_1e-16_ohm_m2": {"along a": 7.29, "along b": 22.4, "along c": 20.8, "mean": 13.1}, "mean_speed_1e5_m_s": 4.86, "ballistic_conductance_1e15_S_m2": {"(001)": 0.413, "(100)": 0.816, "(010)": 0.404, "(110)": 0.791, "(101)": 0.713, "(011)": 0.414, "(111)": 0.699}}, "LAK": {"rho_lambda_1e-16_ohm_m2": {"along a": 7.29, "along b": 22.2, "along c": 21.1, "mean": 13.1}, "mean_speed_1e5_m_s": 5.56, "ballistic_conductance_1e15_S_m2": {"(001)": 0.407, "(100)": 0.814, "(010)": 0.399, "(110)": 0.79, "(101)": 0.713, "(011)": 0.407, "(111)": 0.699}}, "HSE06": {"rho_lambda_1e-16_ohm_m2": {"along a": 7.31, "along b": 23.3, "along c": 21.5, "mean": 13.3}, "mean_speed_1e5_m_s": 6.37, "ballistic_conductance_1e15_S_m2": {"(001)": 0.399, "(100)": 0.809, "(010)": 0.386, "(110)": 0.784, "(101)": 0.708, "(011)": 0.399, "(111)": 0.694}}, "r²SCAN with spin–orbit coupling": {"rho_lambda_1e-16_ohm_m2": {"along a": 7.3, "along b": 22.3, "along c": 21.0, "mean": 13.1}, "mean_speed_1e5_m_s": 5.34, "ballistic_conductance_1e15_S_m2": {"(001)": 0.41, "(100)": 0.815, "(010)": 0.401, "(110)": 0.79, "(101)": 0.713, "(011)": 0.41, "(111)": 0.699}}}, "at_0_K": {"Hall_coefficient_1e-10_m3_C": {"r²SCAN": {"equal_mean_free_paths": {"field along a": 12.8, "field along b": 1.28, "field along c": 1.51, "mean": 5.21}, "equal_relaxation_times": {"field along a": 11.6, "field along b": 0.489, "field along c": 0.726, "mean": 4.27}}}, "largest_change_of_a_component_with_finer_meshes_and_sheets_in_r²SCAN": {"equal_mean_free_paths": {"1e-10_m3_C": 0.1, "percent_of_the_largest_component": 0.8}, "equal_relaxation_times": {"1e-10_m3_C": 0.015, "percent_of_the_largest_component": 0.1}}}, "copper_calculated_likewise": {"Hall_coefficient_at_295_K_1e-10_m3_C": {"with_the_phonons'_scattering": {"r²SCAN": -0.399, "PBEsol": -0.389, "RPBE": -0.477}, "equal_mean_free_paths": {"r²SCAN": -0.357, "PBEsol": -0.358, "LAK": -0.35, "HSE06": -0.375}, "equal_relaxation_times": {"r²SCAN": -0.452, "PBEsol": -0.453, "LAK": -0.444, "HSE06": -0.472}}, "transverse_magnetoresistance_at_100_T_nm_percent": {"r²SCAN": 0.027, "PBEsol": 0.027, "LAK": 0.027, "HSE06": 0.028}}, "structure_in_r²SCAN": {"conventional_cell": {"lengths_A": [3.3695, 10.904, 4.2751], "angles_deg": [90.0, 90.0, 90.0]}, "primitive_vectors_A": [[1.6847, -5.452, 0.0], [1.6847, 5.452, 0.0], [0.0, 0.0, 4.2751]], "fractional_sites": [["Zr", 0.1593, 0.8407, 0.75], ["Zr", 0.8407, 0.1593, 0.25], ["Al", 0.4289, 0.5711, 0.75], ["Al", 0.5711, 0.4289, 0.25]]}, "notes_on_the_results": {"doubts": ["In HSE06 the program warned of a possible lower state, with a gap or unpaired spins, though true metals can get that warning too. None was searched for.", "In r²SCAN its ρλ differs 3-fold between directions, so a polycrystal's Hall coefficient can lie far from this mean."]}, "run_times": ["r²SCAN relaxation of the crystal, with a search for lower electronic states, in our DFT code (4 atoms): 102 s on 16 vCPUs (AMD EPYC).", "r²SCAN Fermi sheets at 295 K, with their orbits in a magnetic field, in our DFT code (4 atoms): 87 s on 16 vCPUs (AMD EPYC).", "r²SCAN Fermi sheets at 0 K, with their orbits in a magnetic field, in our DFT code, 2 runs (4 atoms): 21 to 31 s each on 16 vCPUs (AMD EPYC, Intel Xeon).", "PBEsol Fermi sheets at 295 K, with their orbits in a magnetic field, in our DFT code (4 atoms): 66 s on 16 vCPUs (AMD EPYC).", "LAK Fermi sheets at 295 K, with their orbits in a magnetic field, in our DFT code (4 atoms): 98 s on 16 vCPUs (Intel Xeon).", "HSE06 Fermi sheets at 295 K, with their orbits in a magnetic field, in our DFT code (4 atoms): 99 s on 16 vCPUs (Intel Xeon).", "r²SCAN with spin–orbit coupling Fermi sheets at 295 K, with their orbits in a magnetic field, in our DFT code (4 atoms): 86 s on 16 vCPUs (AMD EPYC).", "r²SCAN phonons and their Hall coefficient, in our DFT code (4 atoms): 704 s on 32 vCPUs (Intel Xeon).", "PBEsol relaxation of the crystal, with a search for lower electronic states, in our DFT code (4 atoms): 59 s on 32 vCPUs (AMD EPYC).", "PBEsol phonons and their Hall coefficient, in our DFT code (4 atoms): 561 s on 32 vCPUs (AMD EPYC).", "RPBE relaxation of the crystal, with a search for lower electronic states, in our DFT code (4 atoms): 51 s on 32 vCPUs (AMD EPYC).", "RPBE phonons and their Hall coefficient, in our DFT code (4 atoms): 1,271 s on 32 vCPUs (Intel Xeon)."]}